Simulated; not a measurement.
{"formula": "Ba4ZrTi3O12", "space_group": "R-3m", "property": "Seebeck coefficient against doping and temperature", "of": {"carriers": "holes"}, "method": {"name": "Boltzmann equation at a constant relaxation time, on HSE06's bands with spin–orbit coupling, as our own script fitted them to its levels and r²SCAN's", "program": "The DFT code and BoltzTraP2 26.3.1", "known_error": "In our only tests with gaps over 1 eV in r²SCAN, on three oxides and TiCoSb, whose gaps reach 2.2 eV, it fell short of all 14 measured coefficients, typically by a third. Our checks add no k-points between the lines that a note describes, so a value can occasionally be off by several times what they show, above all where many bands cross near an edge, as in a supercell."}, "notes": ["Each mass is that of one parabolic band with as many holes and the same conductivity or Seebeck coefficient.", "The values without an axis are for grains of all orientations side by side.", "While one sign of carrier conducts, the coefficient depends on how the relaxation time changes with energy, and not on its length. The second set of values has scattering in proportion to the density of states, which in doped crystals missed measurements by more, nearly always falling short, and sometimes had the wrong sign.", "Doping only moves the Fermi level in the static crystal's bands, which is crude at 10²¹ per cm³. Phonon drag and polarons are left out, and whether the crystal can be so doped or so heated isn't calculated.", "The remaining notes are on the crystal's structure and ground state.", "The gap in r²SCAN is typically 20 to 30% too narrow, by our tests."], "caution": "Some of these results are doubtful; see the notes after them.", "values": {"net_doping_per_cm3": [1e+18, 1e+19, 1e+20, 1e+21], "seebeck_coefficient_microvolt_per_K": {"300 K": [638, 440, 246, 90], "600 K": [736, 538, 342, 164], "900 K": [793, 594, 397, 208]}, "seebeck_coefficient_with_scattering_by_density_of_states_microvolt_per_K": {"300 K": [592, 394, 204, 42], "600 K": [674, 476, 279, 97], "900 K": [727, 528, 331, 143]}, "seebeck_coefficient_by_axis_microvolt_per_K": {"a": {"300 K": [646, 448, 254, 93], "600 K": [741, 543, 347, 167], "900 K": [795, 596, 399, 208]}, "c": {"300 K": [594, 396, 200, 44], "600 K": [686, 488, 292, 131], "900 K": [772, 574, 378, 208]}}, "conductivity_over_relaxation_time_1e18_per_ohm_m_s": {"300 K": [0.0084, 0.084, 0.82, 7.2], "600 K": [0.0072, 0.072, 0.71, 6.5], "900 K": [0.0061, 0.061, 0.61, 5.7]}, "conductivity_over_relaxation_time_by_axis_1e18_per_ohm_m_s": {"a": {"300 K": [0.011, 0.11, 1.1, 9.9], "600 K": [0.0097, 0.097, 0.97, 9.1], "900 K": [0.0084, 0.084, 0.84, 7.9]}, "c": {"300 K": [0.0038, 0.038, 0.34, 1.7], "600 K": [0.0022, 0.022, 0.21, 1.4], "900 K": [0.0015, 0.015, 0.15, 1.3]}}, "fermi_level_below_the_valence_band_top_eV": {"300 K": [-0.13, -0.07, 0.0, 0.1], "600 K": [-0.32, -0.2, -0.07, 0.07], "900 K": [-0.53, -0.35, -0.17, 0.03]}, "conductivity_mass_in_electron_masses": {"300 K": [3.4, 3.4, 3.4, 3.9], "600 K": [3.9, 3.9, 4.0, 4.3], "900 K": [4.6, 4.6, 4.6, 5.0]}, "seebeck_mass_in_electron_masses": {"300 K": [3.1, 3.1, 3.1, 3.2], "600 K": [3.3, 3.3, 3.3, 3.5], "900 K": [3.4, 3.4, 3.4, 3.4]}, "highest_power_factor_over_relaxation_time_1e10_W_per_m_K2_s": {"300 K": 6.2, "600 K": 18, "900 K": 25}, "doping_at_that_power_factor_per_cm3": {"300 K": 4e+20, "600 K": 1e+21, "900 K": 1e+21}, "seebeck_coefficient_at_that_power_factor_microvolt_per_K": {"300 K": 149, "600 K": 164, "900 K": 208}, "gap_of_these_bands_eV": 3.64}, "structure": {"cell": {"a": 5.836, "c": 28.728}, "sites": [["Ba", "6c", 0, 0, 0.1321], ["Ba", "6c", 0, 0, 0.28], ["Zr", "3a", 0, 0, 0], ["Ti", "3b", 0, 0, 0.5], ["Ti", "6c", 0, 0, 0.4076], ["O", "18h", 0.1496, 0.8504, 0.4568], ["O", "18h", 0.1633, 0.8367, 0.6249]], "relaxed_in": "r²SCAN", "starting_structure": "a calculated one from the Open Quantum Materials Database"}, "ground_state": {"method": "r²SCAN", "program": "dft", "energy_above_hull_meV_per_atom": 25, "magnetic_order": "none"}, "notes_on_the_results": {"notes": ["The bands are r²SCAN's, corrected by a fit to HSE06's own levels at 34 k-points. Near the edges the fit misses a point that is left out of it by about 2 meV, on average.", "The bands have a gap of 3.64 eV, against a gap of 2.55 eV in r²SCAN with spin–orbit coupling.", "Within 0.3 eV of their top, the valence bands have maxima at Γ (one valley), at the zone-boundary point k = (0, 0, 1.5) (one valley, 0.13 eV lower) and at the zone-boundary point k = (0, 0, 1.5) (one valley, 0.19 eV lower). Here k is in the reciprocal axes of the conventional cell. Valleys with a barrier of under 15 meV between them count as one. Where two bands cross, the interpolation can make the crossing look like a valley.", "The sums count the calculated bands' states within 1.2 eV of the band edges, with BoltzTraP2's limit on the Fermi function's argument (fd._FD_XMAX) set to 60. For the second set, our script finds the mean squared velocity at each energy in bins of 0.005 meV, on up to eight randomly shifted k-meshes.", "BoltzTraP2 interpolated the bands from 157 k-points that symmetry leaves distinct, and misses further points near the edges by about 1 meV. The crystal's lattice planes lie up to 9.6 Å apart, so each k-point near a band edge was put on a line of 16 across the zone, at right angles to those planes. As a check, the sums were repeated with lines of half as many, and with a Fourier series that is smoother from one line to the next, each time with other random shifts. That changes the given tables of Seebeck coefficients and conductivities by 2% or less, with a coefficient's size taken as at least 86 μV/K and at most 500.", "The highest power factor is sought among the dopings of 10¹⁷ to 10²¹ per cm³ that give the coefficient the carriers' own sign, and leave the Fermi level within 0.5 eV of the gap. At 600 and 900 K it is still rising at one of those limits."]}, "run_times": {"this_property": ["r²SCAN+SOC single point with band energies, 5 runs (20 atoms, 32 k-points): from 11 s (bands at 4 k-points) to 1.8 min (bands at 56 k-points) on 16 vCPUs, summing to 4.3 min.", "Gaussian-process model of a hybrid's correction to the bands, 3 runs: 1 to 2 s each on 4 vCPUs (AMD EPYC), summing to 5 s.", "HSE06+SOC single point with band energies, 3 runs (20 atoms, 16 k-points, light settings): from 1.7 min to 1.8 min (both of those: bands at 9 k-points) on 32 vCPUs (AMD EPYC), summing to 5.2 min.", "BoltzTraP2, band interpolation and Boltzmann transport, 3 runs (20 atoms, 16 bands): from 16 s to 23 s (both of those: 157 irreducible k-points) on 4 vCPUs (AMD EPYC), summing to 61 s.", "BoltzTraP2, band interpolation and search for valleys (20 atoms, 16 bands, 52 irreducible k-points): 3 s on 4 vCPUs (AMD EPYC).", "Together these used 4.0 vCPU-hours."]}}